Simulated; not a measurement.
{"formula": "Sr2Pd3Sn", "space_group": "R-3m", "property": "optical response and colour of a metal", "method": {"name": "r²SCAN", "program": "dft", "known_error": "In our tests on 21 metals, its reflectance near 633 nm missed the measured one by 4 percentage points in the median, but by 19 to 28 in copper, TiN and AuAl₂, and in an earlier test by 38 in VN."}, "notes": ["The spectrum is that of independent particles, without local fields or spin–orbit coupling. The free electrons' damping isn't calculated, but taken as 0.1 eV. The transitions between bands are smeared by 0.1 eV, and their lifetimes, which would smooth peaks and dips, are left out.", "A reflectance is a flat surface's at normal incidence, and the colour is that of its mirror reflection in daylight. They and ε are means over polarisations. The film is free-standing and has that mean ε, and the sunlight is AM1.5G. The sphere is far smaller than the wavelength, and a value for a range is a mean over photon energy.", "The lowest plasmon is taken as the first energy at which ε₁ rises through zero with an ε₂ under 2, or under 5 if that zero is sharp. The strongest peak of energy loss can lie far higher. Over 8 eV ε₁ often grazes zero, so the plasmon can be many eV wide, and another zero could have counted. Its energy hasn't been tested against measurement."], "structure": {"cell": {"a": 5.904, "c": 13.121}, "sites": [["Sr", "6c", 0, 0, 0.3727], ["Pd", "9d", 0.5, 0, 0.5], ["Sn", "3a", 0, 0, 0]], "relaxed_in": "r²SCAN", "starting_structure": "a calculated one from the Alexandria database"}, "values": {"unscreened_plasma_energy_of_free_electrons_eV": 3.92, "least_unscreened_plasma_energy_over_polarisations_eV": 3.3, "polarisation_of_plasmon_and_onset": "along c", "lowest_plasmon_eV": 10.69, "interband_onset_eV": null, "reflectance_percent": {"450 nm": 46, "550 nm": 57, "633 nm": 62, "650 nm": 63}, "permittivity_at_633_nm": {"ε1": -6.7, "ε2": 12}, "interband_ε2": {"0.5 eV": 45, "0.75 eV": 48, "1 eV": 40, "1.25 eV": 24, "1.5 eV": 17, "2 eV": 11, "3 eV": 6.8, "5 eV": 5.9}, "plasmonic_quality_−ε1/ε2_at_633_nm": 0.57, "colour_CIELAB": {"L*": 80, "a*": 0, "b*": 11, "C*": 11}, "sunlight_absorbed_by_an_opaque_piece_percent": 40, "daylight_through_a_10_nm_film_percent": 39, "width_of_hyperbolic_range_eV": 0.0, "absorption_of_a_small_sphere_in_water_um2_per_um3": {"400 to 700 nm": 28, "700 to 1350 nm": 6.0}, "mean_interband_ε2_from_800_to_2500_nm": 36}, "ground_state": {"method": "r²SCAN", "program": "dft", "energy_above_hull_meV_per_atom": 16, "magnetic_order": "none"}, "notes_on_the_results": {"notes": ["The free electrons' plasma energy is 3.92 eV (3.3 across c and 4.9 along c). The plasmon is given for light polarised along c, where the crystal conducts best. That polarisation's ε₁ first rises through zero at 4.62 eV, but with an ε₂ of 5.4 that is too damped to count as a plasmon. The lowest zero that is sharp, or has little loss, is the plasmon at 10.69 eV.", "Up to 8 eV, the mean ε₂ of the transitions between bands has a local peak of 50 at 0.8 eV. For light polarised along c, the ε₂ of the transitions between bands is already over 1 at 0.3 eV, the lowest energy that is looked at, so no onset is given. A clear window, in which it stays under 1 just above the plasmon, is looked for only where the plasmon lies under 5 eV.", "At 633 nm, by axis, ε is −2.6 + 14i across c and −15 + 7.1i along c. Depending on the polarisation, it reflects 52% across c and 81% along c, a contrast of 29 points.", "The absorption of a small sphere of it in water has no strong, clear peak between 0.5 and 5 eV, but rises to 65 μm² per μm³ by 5 eV. The sphere's plasmon needs ε₁ near −3.5 and a small ε₂.", "From 3.42 eV to 4.62 eV, ε₁ is negative for one polarisation and positive for another, and that is the widest of several such stretches. But to count as hyperbolic it has to be larger in size than ε₂ in both, and no such range is 0.05 eV wide. Within that stretch it comes nearest at 3.53 eV, where ε is 0.71 + 5.9i across c and −0.68 + 5.6i along c."]}, "run_times": {"this_property": ["r²SCAN single point with independent-particle optics (6 atoms, 8×8×8 k-mesh, 63 empty bands): 16 min on 4 vCPUs (AMD EPYC)."]}}